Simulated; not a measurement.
{"formula": "Ce2AuP3", "space_group": "Pnma", "property": "a calculation that gave no result", "of": {"calculation": "a calculation of field gradients", "settings": {"element": "Au", "spin_orbit": false}}, "method": {"name": "a calculation of field gradients, for the crystal as relaxed in r²SCAN", "program": "dft"}, "notes": ["The remaining notes are on the crystal's structure and ground state.", "r²SCAN leaves the 4f electron of trivalent Ce at the Fermi level, which can make an insulator a metal. A partly filled 4f shell has several states in r²SCAN, and a calculation can end in one that is up to 0.1 eV per atom above the lowest.", "r²SCAN can give a metal moments that are too large, or that the real one lacks, and can choose the wrong order."], "caution": "The crystal's structure or ground state is in some doubt; see the notes after the results.", "structure": {"cell": {"a": 7.714, "b": 4.215, "c": 16.162}, "sites": [["Ce", "4c", 0.099, 0.25, 0.2048], ["Ce", "4c", 0.2381, 0.25, 0.4764], ["Au", "4c", 0.0078, 0.25, 0.6489], ["P", "4c", 0.0307, 0.25, 0.9063], ["P", "4c", 0.201, 0.25, 0.7984], ["P", "4c", 0.3853, 0.25, 0.0885]], "relaxed_in": "r²SCAN", "starting_structure": "a measured one from the Crystallography Open Database"}, "ground_state": {"method": "r²SCAN", "program": "dft", "energy_above_hull_meV_per_atom": 0, "magnetic_order": "ferromagnetic", "kind_of_order_is_decided_in_this_method": false}, "notes_on_the_results": {"notes": ["It was stopped before it finished.", "The remaining notes are on the crystal's structure and ground state.", "The magnetic order is undecided, since the lowest states are too close to rank with confidence."]}, "run_times": {"this_calculation": ["r²SCAN single point with electric field gradients, with its SCF unconverged, 3 runs (48 atoms, spin-polarised, 800 eV cutoff): from 52 min to 78 min (both of those: 60 k-points) on 32 vCPUs, summing to 3.4 h.", "r²SCAN single point with electric field gradients, out of memory (48 atoms, 60 k-points, spin-polarised, 800 eV cutoff): 2 s on 32 vCPUs (Intel Xeon).", "Together these used 109 vCPU-hours."]}}